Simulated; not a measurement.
{"formula": "La2RhAg", "space_group": "R-3m", "property": "plasma frequency and Fermi velocity", "method": {"name": "r²SCAN", "program": "The DFT code and BoltzTraP2 26.3.1", "known_error": "In our tests on 28 metals, its plasma frequencies missed the measured ones by 13% in the median and were mostly too high, most of all in the magnets Fe and FeSn, at 1.7 and 2.6 times the measured."}, "notes": ["BoltzTraP2 interpolated the bands from 512 irreducible k-points. The sums over the Fermi surface are at 300 K, without spin–orbit coupling. The plasma frequency is Drude's, unscreened. All electrons are taken to have one mean free path λ, which isn't calculated. Correlations that make electrons heavier are left out."], "values": {"plasma_frequency_eV": 2.95, "rms_fermi_velocity_1e5_m_per_s": 4.99, "resistivity_times_mean_free_path_1e-16_ohm_m2": 29.8, "lowest_plasma_frequency_eV": 2.66, "highest_plasma_frequency_eV": 3.45, "resistivity_times_mean_free_path_along_best_axis_1e-16_ohm_m2": 22.1, "resistivity_times_mean_free_path_along_worst_axis_1e-16_ohm_m2": 36.0}, "structure": {"cell": {"a": 4.198, "c": 22.475}, "sites": [["La", "6c", 0, 0, 0.2634], ["Rh", "3a", 0, 0, 0], ["Ag", "3b", 0, 0, 0.5]], "relaxed_in": "r²SCAN", "starting_structure": "a calculated one from the Alexandria database"}, "ground_state": {"method": "r²SCAN", "program": "dft", "energy_above_hull_meV_per_atom": 63, "magnetic_order": "none"}, "notes_on_the_results": {"notes": ["The plasma frequency is 2.66 eV in the ab plane and 3.45 along c, with a root mean square of 2.95. On their own k-mesh, these sums have 0.38 states per eV and atom at the Fermi level.", "The resistivity times λ is 36.0 × 10⁻¹⁶ Ω m² in the ab plane and 22.1 along c, with a harmonic mean of 29.8.", "The remaining notes are on the crystal's structure and ground state.", "The crystal lies 63 meV per atom above another structure of this formula, one built by analogy with a form of La₂CoAg, in space group P2_1/m."]}, "run_times": {"this_property": ["r²SCAN single point with band energies, 4 runs (4 atoms, 400 k-points): from 16 s (bands at 88 k-points) to 30 s (bands at 320 k-points) on 4 vCPUs (Intel Xeon), summing to 97 s.", "r²SCAN single point with band energies (4 atoms, 400 k-points, bands at 512 k-points): 10 s on 16 vCPUs (Intel Xeon).", "BoltzTraP2, band interpolation and Boltzmann transport, 3 runs (4 atoms, 2 bands): from 3 s (88 irreducible k-points) to 4 s (512 irreducible k-points) on 4 vCPUs (AMD EPYC), summing to 10 s.", "Together these used 9.8 vCPU-minutes."]}}